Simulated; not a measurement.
{"series": "exchange with a surface group, as the reaction changes (crystal: AlN; face: (0001); cover of the other sites: H; at a surface Al atom, with one top atom in four uncovered)", "what_changes": "the reaction", "about": "These values are gathered from the members' own records, and the series may have further members that aren't given here. A pair of members is compared in the methods that have both. The methods disagree on it if two put it in opposite orders, each by more than any stated margin, and it's otherwise too close to tell if one is within that margin. Signs are counted likewise. A percentage is null where the mean size is within the margin. Agreement between methods doesn't show that they're right.", "quantities": [{"quantity": "the adsorption energy, in eV", "methods_and_checks": ["Plane-wave PAW DFT on slabs in VASP 6.6.1, with no zero-point terms. A learned potential proposed the structures, r²SCAN+rVV10 converged them, and any other method is a single point on those. This sort of step hasn't been checked against measurements. Where 17 of our saddles' energies from the gas were set against experiments, mostly for small molecules on silicon and metals, r²SCAN+rVV10 was off by 0.38 eV on average (70% of their mean size), and too low in 16. On the same structures the error was 0.30 eV (55%) in rev-vdW-DF2, 0.28 eV (51%) in RPBE. These checks, and any counts of repeated searches, are from calculations in our DFT code, another code. On our DFT code's structures for 81 cases, VASP's barriers and energies differed from that code's by a mean 0.016 eV in r²SCAN+rVV10 (1.4% of their mean size), by 0.009 eV or less in HSE06-D3(BJ) and RPBE (under 1%), and by 0.031 eV in rev-vdW-DF2 (3%). In the 38 quickest of 64 cases that were repeated whole, r²SCAN+rVV10's values differed by a median 0.013 eV (1%). But three of those searches ended with another path or site, and had values up to fourfold, or 1.5 eV, apart. RPBE has no dispersion term, so can put a state that dispersion binds, as it does a large adsorbed molecule, far too high. The methods' agreement is therefore also counted without it."], "members": [{"member": "B(C₂H₅)₃(g) + H* → B(C₂H₅)₂* + C₂H₆(g)", "r²SCAN+rVV10": -1.03, "HSE06-D3(BJ)": -1.18, "rev-vdW-DF2": -0.95, "RPBE": 0.41}, {"member": "Zn(C₂H₅)₂(g) + H* → ZnC₂H₅* + C₂H₆(g)", "note": "Its own record lists a doubt.", "r²SCAN+rVV10": -1.94, "HSE06-D3(BJ)": -1.99, "rev-vdW-DF2": -1.58, "RPBE": -0.44}], "agreement": {"margin": 0.03, "all methods but RPBE": {"on_each_member's_sign": {"agree": 2, "disagree": 0}, "on_each_pair's_order": {"agree": 1, "disagree": 0}}, "all methods": {"on_each_member's_sign": {"agree": 1, "disagree": 1}, "on_each_pair's_order": {"agree": 1, "disagree": 0}}, "HSE06-D3(BJ) against r²SCAN+rVV10": {"on_each_member's_sign": {"agree": 2, "disagree": 0}, "on_each_pair's_order": {"agree": 1, "disagree": 0}, "mean_difference": -0.1, "mean_absolute_difference_as_percent_of_the_mean_size": 6.7, "mean_absolute_difference_in_changes_between_members_as_percent_of_their_mean_size": 11.0}, "rev-vdW-DF2 against r²SCAN+rVV10": {"on_each_member's_sign": {"agree": 2, "disagree": 0}, "on_each_pair's_order": {"agree": 1, "disagree": 0}, "mean_difference": 0.22, "mean_absolute_difference_as_percent_of_the_mean_size": 14.8, "mean_absolute_difference_in_changes_between_members_as_percent_of_their_mean_size": 30.8}, "RPBE against r²SCAN+rVV10": {"on_each_member's_sign": {"agree": 1, "disagree": 1}, "on_each_pair's_order": {"agree": 1, "disagree": 0}, "mean_difference": 1.47, "mean_absolute_difference_as_percent_of_the_mean_size": 99.0, "mean_absolute_difference_in_changes_between_members_as_percent_of_their_mean_size": 6.6}}}, {"quantity": "the reaction energy, in eV", "methods_and_checks": ["Plane-wave PAW DFT on slabs in VASP 6.6.1, with no zero-point terms. A learned potential proposed the structures, r²SCAN+rVV10 converged them, and any other method is a single point on those. This sort of step hasn't been checked against measurements. Where 17 of our saddles' energies from the gas were set against experiments, mostly for small molecules on silicon and metals, r²SCAN+rVV10 was off by 0.38 eV on average (70% of their mean size), and too low in 16. On the same structures the error was 0.30 eV (55%) in rev-vdW-DF2, 0.28 eV (51%) in RPBE. These checks, and any counts of repeated searches, are from calculations in our DFT code, another code. On our DFT code's structures for 81 cases, VASP's barriers and energies differed from that code's by a mean 0.016 eV in r²SCAN+rVV10 (1.4% of their mean size), by 0.009 eV or less in HSE06-D3(BJ) and RPBE (under 1%), and by 0.031 eV in rev-vdW-DF2 (3%). In the 38 quickest of 64 cases that were repeated whole, r²SCAN+rVV10's values differed by a median 0.013 eV (1%). But three of those searches ended with another path or site, and had values up to fourfold, or 1.5 eV, apart. RPBE has no dispersion term, so can put a state that dispersion binds, as it does a large adsorbed molecule, far too high. The methods' agreement is therefore also counted without it."], "members": [{"member": "B(C₂H₅)₃(g) + H* → B(C₂H₅)₂* + C₂H₆(g)", "r²SCAN+rVV10": -1.08, "HSE06-D3(BJ)": -1.21, "rev-vdW-DF2": -0.94, "RPBE": 0.06}, {"member": "SiH₂Cl₂(g) + H* → SiH₂Cl* + HCl(g)", "note": "Its own record lists a doubt.", "r²SCAN+rVV10": -0.35, "HSE06-D3(BJ)": -0.6, "rev-vdW-DF2": -0.37, "RPBE": 0.22}, {"member": "Zn(C₂H₅)₂(g) + H* → ZnC₂H₅* + C₂H₆(g)", "note": "Its own record lists a doubt.", "r²SCAN+rVV10": -1.14, "HSE06-D3(BJ)": -1.25, "rev-vdW-DF2": -1.08, "RPBE": -0.53}], "agreement": {"margin": 0.03, "all methods but RPBE": {"on_each_member's_sign": {"agree": 3, "disagree": 0}, "on_each_pair's_order": {"agree": 3, "disagree": 0}}, "all methods": {"on_each_member's_sign": {"agree": 1, "disagree": 2}, "on_each_pair's_order": {"agree": 3, "disagree": 0}}, "HSE06-D3(BJ) against r²SCAN+rVV10": {"on_each_member's_sign": {"agree": 3, "disagree": 0}, "on_each_pair's_order": {"agree": 3, "disagree": 0}, "mean_difference": -0.163, "mean_absolute_difference_as_percent_of_the_mean_size": 19.1, "mean_absolute_difference_in_changes_between_members_as_percent_of_their_mean_size": 17.7}, "rev-vdW-DF2 against r²SCAN+rVV10": {"on_each_member's_sign": {"agree": 3, "disagree": 0}, "on_each_pair's_order": {"agree": 3, "disagree": 0}, "mean_difference": 0.06, "mean_absolute_difference_as_percent_of_the_mean_size": 8.6, "mean_absolute_difference_in_changes_between_members_as_percent_of_their_mean_size": 20.3}, "RPBE against r²SCAN+rVV10": {"on_each_member's_sign": {"agree": 1, "disagree": 2}, "on_each_pair's_order": {"agree": 3, "disagree": 0}, "mean_difference": 0.773, "mean_absolute_difference_as_percent_of_the_mean_size": 90.3, "mean_absolute_difference_in_changes_between_members_as_percent_of_their_mean_size": 72.2}}}]}